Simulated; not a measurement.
{"formula": "Co2FeAl", "space_group": "P4/mmm", "property": "magnetocrystalline anisotropy and orbital moments", "method": {"name": "r²SCAN with spin–orbit coupling, in the projected form, by second variation, summed by tetrahedra", "program": "dft", "known_error": "On 20 ferromagnetic metals in our tests, given their measured structures and orders, it had the measured easy direction for 16 and the anisotropy constant within a factor of two for 10, but another order can reverse its sign. r²SCAN has no unique form for spins that can tilt. On 60 random magnets with small cells, in the DFT code but with smearing, older PAW data and coarser k-meshes, the spin–orbit part in its multicollinear form, which we trust less, differed from the projected form's by a median of 21%, and had the other sign for 6. In the projected form, second variation came within 10% of self-consistent runs for 56 of the 58 of those that had both."}, "notes": ["The anisotropy field is 2K/M, the magnetic hardness is √(K/μ₀M²), and the bound on the energy product is for a coercivity as large as that field.", "The anisotropy is for 0 K, and includes the dipolar energy. We haven't tested the orbital moments against measurements.", "The remaining notes are on the crystal's structure and ground state.", "r²SCAN puts the magnetic metals Cr, Fe and Co too low in energy beside many of their compounds, so one that has been made can seem unstable, most of all where that element is among its competing phases.", "r²SCAN can give a metal moments that are too large, or that the real one lacks, and can choose the wrong order."], "values": {"anisotropy_constant_MJ_per_m3": 0.13, "anisotropy_energy_meV_per_magnetic_atom": 0.013, "easy_axis": "c", "direction_is_clear_of_the_k_point_error": true, "anisotropy_field_T": 0.25, "magnetic_hardness_parameter": 0.31, "bound_on_the_energy_product_kJ_per_m3": 213, "spin_magnetisation_T": 1.32, "orbital_moments_μB": {"spins along c": {"Co": 0.045, "Fe": 0.048}, "spins along a": {"Co": 0.038, "Fe": 0.045}}}, "measured": ["Measured on Co2FeAl (Fm-3m): saturation magnetisation 1.23 T (bulk)."], "structure": {"cell": {"a": 2.843, "c": 5.649}, "sites": [["Co", "2g", 0, 0, 0.241], ["Fe", "1c", 0.5, 0.5, 0], ["Al", "1d", 0.5, 0.5, 0.5]], "relaxed_in": "r²SCAN", "starting_structure": "a calculated one from the Open Quantum Materials Database"}, "ground_state": {"method": "r²SCAN", "program": "dft", "energy_above_hull_meV_per_atom": 34, "magnetic_order": "ferromagnetic"}, "notes_on_the_results": {"notes": ["Spin–orbit coupling is added to the collinear state by second variation. In r²SCAN the spin moments within atomic spheres are Co 1.33, Fe 3.00, Al −0.08 μB. The magnetic atoms are taken to be those of Co and Fe.", "The easy axis is c. Spins at right angles to it, along a, cost 0.0125 meV per magnetic atom more, so K = 0.132 MJ/m³, to within about 0.013 from the k-points and how they are summed.", "In meV per magnetic atom, the energy along a less that along c is made of +0.040 from spin–orbit coupling in second variation with smearing, +0.001 from removing the smearing and −0.029 from the dipolar fields between the atoms (without a sample's shape). Half the change in each element's spin–orbit energy is Co +0.021, Fe +0.019, Al +0.001. That splits what two elements cause together equally between them, and would add up to the first part if second order were exact.", "Orbital moments are means over a site's atoms, projected on orthogonalised (Löwdin) atomic orbitals, in second variation, and positive where parallel to the atom's spin.", "The dipolar part is summed over the spin density of the run without spin–orbit coupling. It leaves out each atom's field on itself, taking an atom to be all the points that lie nearest to it. With touching spheres as the atoms, it would be −0.028 meV per magnetic atom, in place of −0.029.", "In its projected form, r²SCAN sees the spin density only along the direction that is being tested, so a tilt of the spins away from that direction has no exchange field.", "The finest k-mesh has 9,464 points. The directions' energies are summed on it by tetrahedra, which have no smearing but converge more slowly with the k-mesh. The density, the spin and orbital moments and the elements' shares have a Gaussian smearing of 0.1 eV. The PAW data and the cutoff, of 561 eV, are the defaults of the DFT code.", "The remaining notes are on the crystal's structure and ground state.", "The crystal lies 34 meV per atom above another structure of this formula, one from the Materials Project in space group Fm-3m."]}, "run_times": {"this_property": ["r²SCAN single point (4 atoms, 1,183 k-points, spin-polarised): 10 s on 4 vCPUs (Intel Xeon).", "NumPy and SciPy, dipolar sum over the spin density: 1 s on 4 vCPUs (Intel Xeon).", "r²SCAN single point with force-theorem magnetic anisotropy, continued from the converged state (4 atoms, 1,183 k-points, 9,464-point k-mesh for the non-self-consistent bands, spin-polarised): 84 s on 4 vCPUs (Intel Xeon).", "Together these used 6.3 vCPU-minutes."]}}